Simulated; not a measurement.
{"molecule": "TiCl4(py)", "what": "The cross section and rate for the ionisation of tetrachloro(pyridine)titanium by electrons, with its polarisability, in the gas", "formula": "C5H5Cl4NTi", "ligands": {"py": "pyridine"}, "about": "Each species is calculated as one molecule in vacuum, in its lowest form found. Molecules are chosen to fill series, and some have never been made.", "series": ["The ions of MCl4(py), in the gas", "The ions of TiCl4L (L neutral), in the gas"], "method": {"structure": "The lowest form found of the neutral, a singlet, from starts that the learned potential OrbMol-v2 proposed. It was relaxed in ωB97X-D3(BJ), in PySCF.", "cross_section": "The binary-encounter-Bethe (BEB) model of Kim and Rudd (Phys. Rev. A 50, 3954), a formula with no fitted constant, on the binding and kinetic energies of Hartree–Fock orbitals from PySCF 2.15.1. Those are in def2-TZVP. The level with the largest share (98%) of the orbital that ωB97X-D3(BJ)'s ion lacks is moved to ωB97M-V's vertical ionisation energy, as is any that lies above that, and the others keep Hartree–Fock's energies, which are often too deep. The rates depend strongly on those levels, so they're rougher than the peak. It's the total over all the ions that a collision gives, but leaves out excitation followed by autoionisation. Orbitals of like energies are listed together. Atoms beyond Ne have that basis uncontracted, and SBKJC core potentials, after Huo and Kim (Chem. Phys. Lett. 319, 576). Ionisation from those cores is left out.", "on_G₀W₀'s_levels": "The same sum, on ωB97X-D3(BJ)'s orbitals in that basis, with their binding energies from PySCF's G₀W₀ (density-fitted, by analytic continuation), and with no level moved. Each estimates a band of the photoelectron spectrum, without spin–orbit coupling, though beyond about 20 eV a real band often breaks up into satellites. Levels that DFT puts deeper than 40 eV only keep DFT's energies, and are marked so. A level's make-up is Löwdin's, in the free atoms' orbitals.", "dipole_and_polarisability": "ωB97M-V without its VV10 term, in PySCF, with all electrons in x2c-TZVPPall and diffuse functions. The polarisability is the electronic part alone, from the dipole in small static fields."}, "checks_against_measurements": ["On 1 measured peak cross section of a transition metal's compound, BEB on Hartree–Fock's levels is off by 0.30 Å² (2.0%), but that is too few to judge. BEB on G₀W₀'s levels is off by 9.7%.", "The rates, and the cross sections away from the peak, aren't checked.", "On 23 measured first photoelectron bands of transition metals' compounds (mostly closed shells), G₀W₀ is off by a mean of 0.25 eV (2.6%) and at most 0.7 eV, which passes the limit of 5% that was set beforehand. Their deeper levels aren't checked.", "On 16 measured polarisabilities (of hydrides, halides, three metallocenes and OsO4), ωB97M-V is off by a mean of 0.31 Å³ (3.6%), which passes the limit of 6% that was set beforehand, as do its trends. It had no case like this one, so this counts as unchecked."], "vertical_ionisation_energy_eV": {"ωB97M-V": 10.3, "PBE0-D3(BJ)": 9.82, "r²SCAN-D4": 9.52, "B2GP-PLYP-D3(BJ)": 10.36}, "Hartree–Fock_orbitals_[binding_eV,kinetic_eV,electrons]": [[10.4, 29.0, 2, "moved to the ionisation energy"], [11.4, 30.0, 2], [11.7, 26.6, 4], [12.1, 30.7, 2], [12.3, 23.6, 2], [13.2, 23.5, 4], [13.6, 23.4, 2], [13.6, 28.2, 4], [14.1, 32.4, 4], [14.2, 37.2, 2], [14.8, 26.6, 2], [15.3, 37.6, 2], [16.3, 28.9, 2], [17.3, 36.7, 2], [17.4, 32.9, 2], [18.7, 34.8, 2], [19.2, 42.3, 2], [20.9, 27.5, 2], [24.5, 42.2, 4], [28.9, 16.4, 4], [29.1, 26.4, 2], [29.4, 33.8, 2], [29.5, 15.2, 2], [30.8, 43.8, 2], [35.8, 49.4, 2], [54.7, 66.8, 6], [85.2, 37.9, 2], [307.5, 435.9, 10], [425.4, 601.9, 2]], "BEB_cross_section_Å²": {"12 eV": 0.337, "15 eV": 2.85, "20 eV": 8.75, "30 eV": 17.2, "50 eV": 24.4, "70 eV": 26.0, "100 eV": 25.4, "200 eV": 20.2, "500 eV": 11.9, "1000 eV": 7.2}, "its_peak": {"eV": 76, "Å²": 26.1}, "BEB_rate_coefficient_for_Maxwellian_electrons_m³_per_s": {"kT = 2 eV": {"value": 4e-16, "with_the_methods'_highest_and_lowest_ionisation_energies": [3.9e-16, 4.7e-16]}, "kT = 3 eV": {"value": 4e-15, "with_the_methods'_highest_and_lowest_ionisation_energies": [4e-15, 4.3e-15]}, "kT = 5 eV": {"value": 3e-14, "with_the_methods'_highest_and_lowest_ionisation_energies": [3e-14, 3.1e-14]}, "kT = 10 eV": {"value": 1.7e-13, "with_the_methods'_highest_and_lowest_ionisation_energies": [1.7e-13, 1.7e-13]}}, "on_G₀W₀'s_levels": {"G₀W₀_levels_[binding_eV,kinetic_eV,electrons,make-up]": [[10.4, 29.5, 2, "50% C 2p, 47% Cl 3p"], [10.7, 26.8, 2, "96% Cl 3p"], [10.7, 28.2, 2, "50% C 2p, 47% Cl 3p"], [11.0, 33.2, 2, "74% Cl 3p"], [11.3, 24.1, 2, "98% Cl 3p"], [11.3, 33.2, 2, "46% C 2p, 29% Cl 3p"], [12.1, 25.0, 4, "84% Cl 3p"], [12.2, 32.8, 2, "58% Cl 3p"], [12.4, 26.1, 4, "75% Cl 3p"], [12.7, 34.9, 2, "76% Cl 3p, 20% Ti 3d"], [12.7, 37.9, 4, "67% Cl 3p"], [13.4, 26.4, 2, "75% Cl 3p"], [13.9, 37.8, 2, "56% C 2p, 27% H 1s"], [14.8, 30.3, 2, "58% C 2p, 34% N 2p"], [15.4, 37.8, 2, "46% C 2p, 23% N 2p"], [15.8, 33.5, 2, "70% C 2p, 24% H 1s"], [17.0, 35.5, 2, "41% C 2p, 38% H 1s"], [17.1, 42.6, 2, "75% C 2p"], [18.7, 27.7, 2, "53% C 2p, 24% H 1s"], [21.5, 43.0, 4, "42% C 2p, 29% C 2s"], [24.2, 16.7, 4, "92% Cl 3s"], [24.6, 28.3, 2, "57% Cl 3s, 24% C 2s"], [24.8, 15.5, 2, "82% Cl 3s"], [25.0, 33.1, 2, "36% Cl 3s, 35% C 2s"], [26.2, 44.8, 2, "54% C 2s, 26% C 2p"], [30.1, 50.0, 2, "38% N 2s, 33% C 2s"], [46.7, 65.6, 6, "98% Ti 3p", "DFT's"], [72.1, 37.2, 2, "98% Ti 3s", "DFT's"], [281.3, 435.4, 10, "99% C 1s", "DFT's"], [394.0, 601.3, 2, "100% N 1s", "DFT's"]], "BEB_cross_section_Å²": {"12 eV": 0.786, "15 eV": 4.73, "20 eV": 11.8, "30 eV": 21.4, "50 eV": 29.0, "70 eV": 30.5, "100 eV": 29.4, "200 eV": 23.1, "500 eV": 13.4, "1000 eV": 8.11}, "its_peak": {"eV": 72, "Å²": 30.5}, "BEB_rate_coefficient_for_Maxwellian_electrons_m³_per_s": {"kT = 2 eV": 6.5e-16, "kT = 3 eV": 6e-15, "kT = 5 eV": 4.1e-14, "kT = 10 eV": 2.1e-13}, "agreement": "Its first level, at 10.39 eV, is 1% above ωB97M-V's vertical ionisation energy. Its peak is 17% above that on Hartree–Fock's levels, and its rate at kT = 3 eV is 49% above theirs."}, "in_ωB97M-V": {"dipole_moment_D": 7.13, "mean_polarisability_Å³": 23.9}, "atoms_in_ωB97X-D3(BJ)_Å": "Ti 0.000 0.000 0.000; Cl 2.064 0.327 -0.667; Cl 0.455 -0.082 2.151; Cl -0.806 1.870 -0.830; Cl -0.317 -1.870 -1.115; C -3.233 0.344 0.556; C -4.501 0.012 1.029; C -4.667 -1.179 1.730; C -3.552 -1.994 1.930; C -2.326 -1.585 1.424; N -2.165 -0.436 0.749; H -3.062 1.267 0.003; H -5.339 0.687 0.843; H -5.648 -1.470 2.115; H -3.624 -2.939 2.473; H -1.432 -2.196 1.561", "run_times": ["ωB97X-D3(BJ) relaxations of a neutral species, with its vibrations, and its single points in four functionals and with spin–orbit coupling, and its ions at that structure, its Hartree–Fock orbitals and its dipole in small fields, in PySCF (16 atoms): 1,345 s on 16 vCPUs (AMD EPYC).", "ωB97X-D3(BJ) single points of a neutral and its cation, with the neutral's Hartree–Fock orbitals and G0W0 levels, in PySCF (16 atoms): 426 s on 16 vCPUs (AMD EPYC)."]}